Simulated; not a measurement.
{"formula": "Ag3Pb2PaSe6", "space_group": "C2/m", "property": "orbital make-up of the electronic states", "method": {"name": "r²SCAN+rVV10, with Löwdin's projections of the states", "program": "our DFT code", "known_error": "In our tests on 61 crystals, our DFT code and VASP agreed within 0.05 eV on a centre and 1 point on a share nine times in ten, but another choice of orbitals often changes a share by 10 to 60% of itself, and typically moves a centre by 0.1 eV, or by 0.3 for an early metal's d and 0.7 for a metal's p."}, "notes": ["Our DFT code projects the states on free atoms' orbitals, made orthogonal by Löwdin's method, and our own script averages over energy, so counts and shares are approximate.", "A shell's centre is the mean energy of the middle 80% of its filled states, over all its element's atoms, and its marks are the means around their 10% and 90% points. Its count includes its share of the bonds, so a formally empty shell has one too.", "Energies are from the valence-band top, and states are counted down to −12 eV, or −17 for Pb 6s, Pb 6p, Pa 6d and Se 4p. A shell may have gaps between its marks, so its centre is a mean and needn't be a level. Weight in a distant band can pull a mark far out, and the centre too.", "In reality the 5f states of Pa are much changed by spin–orbit coupling and by correlation, which are left out, so their figures are only a rough guide.", "The shares of the highest filled and the lowest empty state are means over any states that are degenerate with them. Those within 0.3 eV can differ, since a flatter band nearby can outweigh that state.", "The rest of the states lies in shells that aren't named, such as most elements' outer s, or in no orbital, as between the atoms. Most metals' empty p shells aren't projected on, so their neighbours' counts and shares take in part of that weight.", "The d shell of Pa is wide enough to take in part of the neighbours' states, so its weight in the filled states can be too high.", "These states are calculated without spin–orbit coupling, which would split Pb 6p and Se 4p.", "The remaining notes are on the crystal's structure and ground state.", "Few compounds of Pa have been made, so a missing competing phase is likelier than usual.", "r²SCAN+rVV10 puts Cu's and Ag's filled d levels too high, so such a compound's gap is typically 0.6 to 1.1 eV too narrow, and can close.", "With spin–orbit coupling a gap in r²SCAN+rVV10 is usually too narrow, so it needn't be nearer the real one than the gap without."], "caution": "The crystal's structure or ground state is in some doubt; see the notes after the results.", "structure": {"cell": {"a": 7.367, "b": 13.047, "c": 6.615, "beta": 110.6}, "sites": [["Ag", "2a", 0, 0, 0], ["Ag", "4g", 0, 0.3491, 0], ["Pb", "4h", 0, 0.1728, 0.5], ["Pa", "2d", 0, 0.5, 0.5], ["Se", "4i", 0.2572, 0, 0.7389], ["Se", "8j", 0.2385, 0.3457, 0.7645]], "relaxed_in": "r²SCAN+rVV10", "starting_structure": "a calculated one from the Alexandria database"}, "values": {"filled_shells": {"Ag 4d": {"electrons_per_atom": 9.8, "centre_eV": -3.66, "lower_mark_eV": -4.5, "upper_mark_eV": -2.1}, "Pb 6s": {"electrons_per_atom": 1.9, "centre_eV": -7.38, "lower_mark_eV": -9.7, "upper_mark_eV": -1.7}, "Pb 6p": {"electrons_per_atom": 1.6, "centre_eV": null, "lower_mark_eV": null, "upper_mark_eV": -1.1}, "Pa 6d": {"electrons_per_atom": 2.7, "centre_eV": null, "lower_mark_eV": null, "upper_mark_eV": -1.4}, "Pa 5f": {"electrons_per_atom": 1.7, "centre_eV": -1.41, "lower_mark_eV": -3.2, "upper_mark_eV": -0.4}, "Se 4p": {"electrons_per_atom": 4.6, "centre_eV": -2.77, "lower_mark_eV": -4.9, "upper_mark_eV": -0.8}}, "shares_within_0.3_eV_of_the_valence_band_top_percent": {"Se 4p": 51, "Pa 5f": 19, "Ag 4d": 13, "Pb 6s": 10, "Pb 6p": 2, "Pa 6d": 2, "the rest": 3}, "shares_within_0.3_eV_of_the_conduction_band_bottom_percent": {"Pa 5f": 92, "Pb 6p": 3, "Se 4p": 3, "the rest": 1}, "shares_of_the_highest_filled_state_percent": {"Se 4p": 50, "Pa 5f": 25, "Ag 4d": 12, "Pb 6s": 10, "Pa 6d": 1, "the rest": 2}, "shares_of_the_lowest_empty_state_percent": {"Pa 5f": 90, "Pb 6p": 6, "Se 4p": 2, "the rest": 2}}, "ground_state": {"method": "r²SCAN+rVV10", "program": "our DFT code", "energy_above_hull_meV_per_atom": 5, "magnetic_order": "none"}, "notes_on_the_results": {"notes": ["Part of Pb 6p lies far down, among the s bands, which pull its lower mark down to −12.7 eV, and can pull its centre too, which comes out at −4.32 eV, so neither is given as a value.", "Part of Pa 6d lies far down, among the s bands, which pull its lower mark down to −13.0 eV, and can pull its centre too, which comes out at −4.66 eV, so neither is given as a value.", "The remaining notes are on the crystal's structure and ground state.", "The crystal's relaxation moved far from the starting structure."]}, "run_times": {"this_property": ["Our DFT code, r²SCAN+rVV10 single point with density of states (12 atoms, 4×4×4 k-mesh, 9×9×9 k-mesh for the density of states): 76 s on 16 vCPUs (Intel Xeon)."]}}